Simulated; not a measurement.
{"formula": "Cd3PCl3", "space_group": "P-3m1", "property": "quasiparticle band gap", "method": {"name": "G₀W₀ from r²SCAN, without phonons or spin–orbit coupling, but for the values that name the coupling", "program": "dft", "known_error": "In our tests on 44 semiconductors without heavy atoms, none an oxide, G₀W₀ from r²SCAN missed the measured band gap by 0.15 eV on average, and was more often too wide."}, "notes": ["For the gap with spin–orbit coupling, each band edge is moved as the coupling moves it in r²SCAN.", "Excitons absorb light below this gap: in our calculations on halides by 0.1 eV in a network with a narrow gap, as in PbI₂, and by 0.5 to 2.3 eV where the gap is wide or the complexes are separate, as in NaCl, LiF and Cs₂TiBr₆.", "The DFT code gives the quasiparticle levels, and our own scripts extrapolate them in plane waves and k-points and interpolate them onto a denser mesh of k-points."], "structure": {"cell": {"a": 7.633, "c": 7.101}, "sites": [["Cd", "1a", 0, 0, 0], ["Cd", "2d", "1/3", "2/3", 0.0073], ["Cd", "3f", 0.5, 0, 0.5], ["P", "2d", "1/3", "2/3", 0.3519], ["Cl", "6i", 0.1695, 0.8305, 0.8026]], "relaxed_in": "r²SCAN+rVV10", "starting_structure": "a calculated one from the Materials Project"}, "values": {"band_gap_eV": 3.39, "gap_type": "indirect", "valence_top_at": "L", "conduction_bottom_at": "Γ", "least_direct_gap_eV": 3.54, "least_direct_gap_at": "Γ", "numerical_error_eV": 0.06, "quasiparticle_weight_at_valence_top": 0.77, "quasiparticle_weight_at_conduction_bottom": 0.82, "gap_between_the_same_states_in_r²SCAN_eV": 2.4, "gap_between_the_same_states_with_bare_exchange_eV": 8.7, "band_gap_with_spin_orbit_eV": 3.39, "least_direct_gap_with_spin_orbit_eV": 3.52}, "measured": ["Measured on Cd3PCl3 (phase not stated): optical gap 2.7 eV (UV-visible absorption)."], "ground_state": {"method": "r²SCAN+rVV10", "program": "dft", "energy_above_hull_meV_per_atom": 4, "band_gap_eV": 2.36, "magnetic_order": "none"}, "notes_on_the_results": {"notes": ["G₀W₀ starts from r²SCAN without rVV10, whose gap on this structure is 2.40 eV.", "On 18 k-points, with the screening and the empty bands cut off at 100 eV, G₀W₀'s gap is an unconverged 3.38 eV. Extrapolating the mesh, from 8 and 18 points, changes that by 0.00 eV. Extrapolating the basis, by runs with harder PAW files and cutoffs of up to 260 eV on a coarser mesh, and by a remainder that is fitted to higher cutoffs in small cells, changes it by +0.01 eV. The numerical error is about ±0.06 eV, mostly from the basis.", "Spin–orbit coupling changes r²SCAN's gap by under 0.02 eV."]}, "run_times": {"this_property": ["G₀W₀@r²SCAN quasiparticle energies with their ground state, 4 runs (14 atoms): from 13 s (2 k-points, 900 bands, 100 eV screening cutoff) to 63 s (2×2×2 k-mesh, 900 bands, 100 eV screening cutoff) on 4 vCPUs (Intel Xeon), summing to 2.6 min.", "G₀W₀@r²SCAN quasiparticle energies with their ground state, 2 runs (14 atoms): 20 s (18 k-points, 900 bands, 100 eV screening cutoff) and 68 s (2 k-points, 3,497 bands, 260 eV screening cutoff) on 16 vCPUs (Intel Xeon).", "r²SCAN+rVV10 single point with band energies, 2 runs (14 atoms, 36 k-points): 9 s (bands at 4 k-points) and 14 s (bands at 2 k-points) on 4 vCPUs (Intel Xeon).", "r²SCAN single point, 2 runs (14 atoms): 8 s (36 k-points) and 25 s (150 k-points) on 4 vCPUs (AMD EPYC).", "r²SCAN single point with band energies, 2 runs (14 atoms, 36 k-points): 12 s (bands at 14 k-points) and 26 s (bands at 40 k-points) on 4 vCPUs (AMD EPYC).", "r²SCAN+SOC single point with band energies (14 atoms, 36 k-points, with a search for the band edges over many further k-points): 17 s on 16 vCPUs (Intel Xeon).", "r²SCAN single point with band energies (14 atoms, 36 k-points, bands at 3 k-points): 18 s on 4 vCPUs (Intel Xeon).", "Together these used 46 vCPU-minutes."]}}